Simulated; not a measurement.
{"formula": "PdNb4S8", "space_group": "P6_3/mmc", "property": "relaxed structure and formation energy", "method": {"name": "r²SCAN", "program": "dft", "known_error": "On compounds other than oxides and halides in our tests, it missed measured formation enthalpies by 0.06 eV per atom and volumes by 1.6% on average. Its competing phases and elements may have used any of our builds. Put on one zero, their energies agreed within 0.13 meV per atom in nine of ten, but about one magnetic run in fifty ended in another state."}, "notes": ["A learned potential took the relaxation's first steps, and DFT finished it. No distortion of lower symmetry was looked for, except any that an order of spins or orbitals brings, so the crystal may be unstable against one.", "The hull is built from a list of measured and predicted phases of these elements, in the same method. Most of those were relaxed by a learned potential and then loosely by DFT, which in a few left the potential's cell as it was.", "In our tests the cohesive energies of 22 transition metals missed by 0.4 eV per atom on average, and a compound carries its elements' errors in proportion.", "The states at the Fermi level are averaged over about 0.1 eV.", "A label such as Nb1 counts that element's sites, in the structure's order.", "The formation energy is relative to fcc Pd (ferromagnetic in r²SCAN, unlike the real metal; the moments lower that metal by about 10 meV per Pd atom), bcc Nb and orthorhombic S₈.", "Our list of phases has no other structure of this formula, so none was compared."], "caution": "Some of these results are doubtful; see the notes after them.", "structure": {"cell": {"a": 6.725, "c": 12.272}, "sites": [["Pd", "2a", 0, 0, 0], ["Nb", "2b", 0, 0, 0.25], ["Nb", "6h", 0.4924, 0.9848, 0.25], ["S", "4f", "1/3", "2/3", 0.1181], ["S", "12k", 0.1685, 0.337, 0.6261]], "relaxed_in": "r²SCAN", "before_relaxation": {"source": "a guess, made by putting other elements into another crystal's structure, and relaxing or resizing it with learned potentials", "space_group": "P6_3/mmc", "cell": {"a": 6.723, "c": 12.328}, "sites": [["Pd", "2a", 0, 0, 0], ["Nb", "2b", 0, 0, 0.25], ["Nb", "6h", 0.4933, 0.9866, 0.25], ["S", "4f", "1/3", "2/3", 0.1197], ["S", "12k", 0.1684, 0.3368, 0.6254]]}}, "values": {"formation_energy_eV_per_atom": -1.168, "energy_above_hull_meV_per_atom": 0, "cohesive_energy_eV_per_atom": 5.28, "band_gap_eV": 0.0, "states_at_fermi_level_per_eV_per_atom": 0.64, "unenhanced_sommerfeld_coefficient_mJ_per_K2_per_mol_of_atoms": 1.52, "density_g_per_cm3": 5.08, "volume_Å3_per_atom": 18.48, "magnetic_order": "none", "dimensions_of_bonding": 3, "is_polar": false, "nearest_neighbours_Å": {"Nb–S": 2.46, "Pd–S": 2.5}, "neighbours": {"Pd": "6 S at 2.50 Å and 2 Nb at 3.07 Å [PdS₆ octahedron, angles 86 to 94°]", "Nb1": "6 S at 2.48 Å, 2 Pd at 3.07 Å and 6 Nb at 3.36 Å [NbS₆ trigonal prism]", "Nb2": "6 S (2 at 2.46 and 4 at 2.49 Å) and 4 Nb (2 at 3.21 and 2 at 3.36 Å) [NbS₆ trigonal prism]", "S1": "3 Nb at 2.46 Å", "S2": "3 Nb (1 at 2.48 and 2 at 2.49 Å) and 1 Pd at 2.50 Å"}, "lowest_mixture_of_other_formulas": [{"formula": "Nb3S5", "space_group": "P1", "share_of_atoms": 0.739, "formation_energy_eV_per_atom": -1.31, "structure_is_from": "the Materials Project"}, {"formula": "Nb2Pd3S8", "space_group": "Pbam", "share_of_atoms": 0.2, "formation_energy_eV_per_atom": -0.824, "structure_is_by_analogy": true}, {"formula": "PdS", "space_group": "P4_2/m", "share_of_atoms": 0.061, "formation_energy_eV_per_atom": -0.467, "structure_is_from": "the Materials Project"}], "energy_above_that_mixture_meV_per_atom": -7}, "notes_on_the_results": {"notes": ["Through its 6 S, Pd shares faces with 2 Nb, and corners with 12 Nb. Through its 6 S, Nb1 shares faces with 2 Pd, and edges with 6 Nb. Through its 6 S, Nb2 shares edges with 6 Nb, and corners with 4 Pd.", "The relaxed crystal is itself among the listed phases, one built by analogy with a form of NiNb₄S₈.", "No state is clearly lower than this one, of those found from eight collinear starts."]}, "run_times": {"relaxation_and_ground_state": ["The learned potential PET-MAD, first guess at the structure, which DFT may not use (26 atoms): 14 s on 4 vCPUs (AMD EPYC).", "r²SCAN single point, 4 runs (26 atoms): from 16 s (81 k-points, light settings) to 33 s (32 k-points, spin-polarised) on 4 vCPUs (AMD EPYC), summing to 85 s.", "r²SCAN single point, 11 runs: from 7 s (26 atoms, 144 k-points, light settings) to 2.3 min (52 atoms, 54 k-points, spin-polarised, light settings) on 16 vCPUs (AMD EPYC), summing to 7.8 min.", "r²SCAN relaxation, 2 runs (26 atoms, 108 k-points, spin-polarised, 5 steps): 33 to 39 s each on 16 vCPUs (AMD EPYC).", "r²SCAN single point with band energies (26 atoms, 144 k-points, bands at 64 k-points): 21 s on 16 vCPUs (AMD EPYC).", "Together these used 2.6 vCPU-hours."]}}